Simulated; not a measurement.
{"formula": "CsRbGa2Br8", "space_group": "R-3", "property": "band gap", "method": {"name": "HSE06, without phonons or spin–orbit coupling, but for the values that name the coupling", "program": "dft"}, "notes": ["The change that spin–orbit coupling makes to the gap is from HSE06 made self-consistent with it."], "structure": {"cell": {"a": 7.118, "c": 29.644}, "sites": [["Cs", "3a", 0, 0, 0], ["Rb", "3b", 0, 0, 0.5], ["Ga", "6c", 0, 0, 0.2582], ["Br", "6c", 0, 0, 0.3369], ["Br", "18f", -0.0047, 0.3994, 0.4355]], "relaxed_in": "r²SCAN+rVV10", "starting_structure": "a calculated one from the Alexandria database"}, "values": {"band_gap_eV": 4.93, "gap_type": "direct", "valence_top_at": "Γ", "conduction_bottom_at": "Γ", "least_direct_gap_eV": 4.93, "band_gap_with_spin_orbit_eV": 4.77, "least_direct_gap_with_spin_orbit_eV": 4.77}, "ground_state": {"method": "r²SCAN+rVV10", "program": "dft", "energy_above_hull_meV_per_atom": 11, "band_gap_eV": 4.18, "magnetic_order": "none"}, "notes_on_the_results": {"on_the_method": {"known_error": "In our tests on ten ionic halides to which it gave 4 to 6 eV, HSE06 was 1.1 to 2.6 eV narrower than the measured band gap."}}, "run_times": {"this_property": ["HSE06 single point with band energies (12 atoms, 16 k-points, bands at 2 k-points): 11 s on 16 vCPUs (AMD EPYC).", "r²SCAN+SOC single point with band energies (12 atoms, 16 k-points, with a search for the band edges over many further k-points): 6 s on 16 vCPUs (AMD EPYC).", "HSE06+SOC single point (12 atoms, 16 k-points): 88 s on 16 vCPUs (Intel Xeon).", "r²SCAN single point, 2 runs (12 atoms): 11 s (25 k-points) and 18 s (81 k-points) on 4 vCPUs (Intel Xeon).", "r²SCAN single point with band energies (12 atoms, 25 k-points, bands at 50 k-points): 9 s on 16 vCPUs (Intel Xeon).", "r²SCAN single point with band energies (12 atoms, 25 k-points, bands at 3 k-points): 13 s on 4 vCPUs (Intel Xeon).", "Together these used 33 vCPU-minutes."]}}